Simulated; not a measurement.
{"material": "Fm-3m GeTe(100) on R-3c InF₃(11-20)", "family": "junctions of semiconductors and insulators", "design": {"substrate": "InF3", "film": "GeTe Fm-3m", "fit": 1}, "method": "One abrupt interface between two stoichiometric slabs in vacuum, at 0 K, with the film strained to the substrate. The bulk runs that line the slabs up are on that build too, but HSE06's edges are from an earlier one, and keep the places that they have there against the middle of r²SCAN+rVV10's gap. Indices are on the axes of each space group's standard setting. Each crystal was relaxed beforehand in r²SCAN+rVV10 in VASP. The learned potential PET-MAD ranked its faces and endings, and with D3 chose the arrangement, and but for magnetic metals and some other magnets set the film's thinning and inner displacements and each slab's far face, which DFT at first holds as they are. On earlier builds of our DFT code (PAW, 480 eV, dipole correction), r²SCAN+rVV10 first relaxed up to 6 Å on each side of the interface, and the same atoms of each slab alone, for up to three pairs of endings. The reported pair is the one that then had the highest work of separation less the cost of its two cuts, which is the potential's less what the bare slabs gain in DFT. Our DFT code's own optimiser moved every atom of the film, in the joined cell and alone, and the substrate's outer layers in the joined cell. The bare substrate stayed as it was. In the joined cell and the film alone the film also started from the evenly strained crystal's heights, and the lower result counts. Band edges are those of the unstrained bulk crystals in HSE06, plus any spin–orbit shift, lined up by the atoms' potentials in each slab's middle, and followed to the interface along any field there. The spin–orbit shifts of GeTe are HSE06's own, on that build. They're how far the whole zone's edges move, against the mean potential, when the coupling is turned on. The spin–orbit shifts of InF₃ are from r²SCAN in VASP.", "check_against_measurements": {"summary": "The valence offsets were compared with published measurements on 103 pairs, whatever face was measured, and the conduction offsets on 40, many of them derived from measured gaps. They were 0.91 and 0.93 eV off (root mean square). Half of the valence offsets were within 0.38 eV, but 19 missed by over 1 eV, and the worst by 3.9 eV. Sorted afterwards, those with a face that is said to be made neutral by a partly filled plane, or with a warning of a field, did no better than predicting no change, and those with a gap of over 6 eV were about 1.2 eV off. The work and the dipole are unchecked. About a fifth of the library was added after this comparison: most of its magnets, ordered alloys and semimetals, every crystal of over 24 atoms, and those with Pr, Nd or a noble gas.", "properties": {"valence offset": {"bar": "missed, with a mean error in a change of 0.92 eV, against a bar of 0.35 and 1.76 for predicting no change", "least_change_taken_as_resolved": "0.95 eV"}, "conduction offset": {"bar": "missed, with a mean error in a change of 0.70 eV, against a bar of 0.35 and 1.42 for predicting no change", "least_change_taken_as_resolved": "0.95 eV"}}}, "known_limit": "Our DFT code often warns that a k-mesh, which is shifted off Γ, lacks the crystal's symmetry. For 107 bulk crystals with that warning, the HSE06 gaps were within 0.1 eV of VASP's. Its effect on the slabs is untested.", "warnings": ["Nothing tests how far the two crystals would react in time, or whether this interface could be grown. Other faces, endings or oxygen contents can give very different values."], "caution": "Some of these results are doubtful; see the notes after them.", "substrate": {"formula": "InF3", "space_group": "R-3c", "lattice_lengths_A": [5.083, 5.083, 14.821], "face": "(11-20)", "cells_in_the_ending": 1, "outer_planes_before_relaxing": "F₂, F at 0.9 Å, In₂ at 1.7 Å, F₃ at 2.5 Å (the cut goes through a plane of F₃, and leaves it partly filled, with F₂)", "on_the_relaxed_bare_face": "each element's outermost atom lies at a depth of 0.0 Å for F and 1.6 Å for In", "hse06_gap_eV": 6.44, "r2scan_rvv10_gap_without_spin_orbit_coupling_eV": 5.05, "spin_orbit_coupling_included": true, "bare_ionisation_energy_eV": 11.97, "bare_electron_affinity_eV": 5.53}, "film": {"formula": "GeTe", "space_group": "Fm-3m", "lattice_lengths_A": [5.945, 5.945, 5.945], "face": "(100)", "cells_in_the_ending": 1, "outer_planes_before_relaxing": "GeTe, GeTe at 3.0 Å", "on_the_relaxed_bare_face": "each element's outermost atom lies at a depth of 0.0 Å for Te and 0.2 Å for Ge", "note": "The lattice lengths are the unstrained crystal's, and the bare levels the strained film's.", "hse06_gap_eV": 0.26, "r2scan_rvv10_gap_without_spin_orbit_coupling_eV": 0.12, "spin_orbit_coupling_included": true, "bare_ionisation_energy_eV": 4.36, "bare_electron_affinity_eV": 4.1}, "fit": "5 cells of GeTe(100) on 2 of InF₃(11-20), with [001] along [1-10-1], in 87.0 Å² and 208 atoms; the film is strained by +2.1% and −3.6% in the plane, and started at +0.6% along its normal", "values": {"valence_offset_eV": null, "conduction_offset_eV": null, "work_of_separation_J_per_m2": null, "shortest_distance_across_A": 2.03, "interface_dipole_eV": null, "alignment": null}, "standard_errors": {"valence_offset_eV": null, "conduction_offset_eV": null, "interface_dipole_eV": null}, "definitions": {"valence_offset_eV": "The film's valence edge less the substrate's.", "conduction_offset_eV": "The film's conduction edge less the substrate's.", "work_of_separation_J_per_m2": "The energy to part the interface into two relaxed slabs, with the film still strained.", "shortest_distance_across_A": "The shortest distance between an atom of the substrate and one of the film.", "interface_dipole_eV": "How far joining raises the film's levels against the substrate's, from where a common vacuum level puts them.", "standard_errors": "Rough allowances for a field in a slab, charge in r²SCAN's bands or a semimetal's gap on the k-mesh. They aren't statistical, and leave out the method's own error."}, "search": ["InF₃ ends, before relaxing and in one cell of its face, in F₂, F at 0.9 Å, In₂ at 1.7 Å, F₃ at 2.5 Å (the cut goes through a plane of F₃, and leaves it partly filled, with F₂)", "GeTe ends, before relaxing and in one cell of its face, in GeTe, GeTe at 3.0 Å"], "other_endings": [], "bonding": "shortest distance across 2.03 Å (Ge–F, the film's atom first); contacts within 1.17 times their covalent radii and 0.7 Å of both atoms' shortest: Ge–F 1.1 per nm² at 2.03 Å, Te–In 2.3 per nm² at 2.89–2.91 Å", "structure": {"cell_A": [[5.746, 0.0, 0.0], [2.501, 15.138, 0.0], [0.0, 0.0, 57.6]], "symbols": "F F F In In F F F F F F In In F F F F F F In In F F F F F F In In F F F F F F In In F F F F F F In In F F F F F F In In F F F F F F In In F F F F F F In In F F F F F F In In F F F F F F In In F F F F F F In In F F F F F F In In F F F F F F In In F F F F F F In In F F F F F F In In F F F Ge Te Ge Te Ge Te Ge Te Ge Te Ge Te Ge Te Ge Te Ge Te Ge Te Ge Te Ge Te Ge Te Ge Te Ge Te Ge Te Ge Te Ge Te Ge Te Ge Te Ge Te Ge Te Ge Te Ge Te Ge Te Ge Te Ge Te Ge Te Ge Te Ge Te Ge Te Ge Te Ge Te Ge Te Ge Te Ge Te Ge Te Ge Te Ge Te Ge Te", "substrate_atoms": 128, "positions_from_the_learned_potential_A": [[3.53, 0.51, 6.59], [2.77, 3.13, 6.7], [3.81, 5.66, 7.75], [4.29, 7.57, 8.38], [3.33, 3.78, 8.43], [3.22, 1.87, 9.29], [1.59, 4.41, 9.35], [6.03, 6.96, 9.32], [3.03, 7.1, 9.97], [4.58, 4.27, 10.01], [0.32, 1.9, 10.21], [6.33, 3.79, 11.04], [1.29, 7.58, 11.01], [6.68, 5.69, 11.8], [3.98, 0.56, 11.91], [2.4, 3.23, 11.9], [5.27, 3.18, 12.69], [1.12, 0.6, 12.66], [3.81, 5.68, 12.78], [4.12, 7.57, 13.58], [3.5, 3.78, 13.58], [3.19, 1.89, 14.39], [1.71, 4.38, 14.45], [5.92, 6.97, 14.45], [3.04, 6.97, 15.26], [4.58, 4.38, 15.26], [0.31, 1.89, 15.32], [0.63, 3.78, 16.13], [1.25, 7.57, 16.13], [0.94, 5.68, 16.93], [3.95, 0.6, 16.99], [2.42, 3.18, 16.99], [5.29, 3.18, 17.8], [1.08, 0.6, 17.8], [3.81, 5.68, 17.86], [4.12, 7.57, 18.67], [3.5, 3.78, 18.67], [3.19, 1.89, 19.47], [1.71, 4.38, 19.54], [5.92, 6.97, 19.54], [3.04, 6.97, 20.34], [4.58, 4.38, 20.34], [0.31, 1.89, 20.4], [0.63, 3.78, 21.21], [1.25, 7.57, 21.21], [6.68, 5.68, 22.05], [3.98, 0.64, 22.15], [2.38, 3.13, 22.18], [5.36, 3.21, 22.97], [0.99, 0.52, 23.0], [3.8, 5.66, 23.06], [4.08, 7.58, 23.75], [3.55, 3.74, 23.75], [3.17, 1.87, 24.64], [1.82, 4.42, 24.71], [5.81, 6.89, 24.69], [3.1, 7.06, 25.59], [4.54, 4.24, 25.58], [6.02, 1.87, 25.42], [0.66, 3.75, 26.25], [2.54, 15.11, 26.19], [6.68, 5.64, 27.1], [1.74, 2.92, 27.67], [5.13, 0.81, 27.88], [4.78, 8.08, 6.59], [4.02, 10.7, 6.7], [5.06, 13.23, 7.75], [5.54, 15.14, 8.38], [4.58, 11.35, 8.43], [4.47, 9.44, 9.29], [2.84, 11.98, 9.35], [7.28, 14.53, 9.32], [4.29, 14.67, 9.97], [5.83, 11.83, 10.01], [1.57, 9.47, 10.21], [7.58, 11.36, 11.04], [0.04, 0.01, 11.01], [7.93, 13.26, 11.8], [5.23, 8.13, 11.91], [3.65, 10.8, 11.9], [6.52, 10.75, 12.69], [2.37, 8.17, 12.66], [5.06, 13.25, 12.78], [5.37, 15.14, 13.58], [4.75, 11.35, 13.58], [4.44, 9.46, 14.39], [2.96, 11.95, 14.45], [7.17, 14.54, 14.45], [4.29, 14.54, 15.26], [5.83, 11.95, 15.26], [1.56, 9.46, 15.32], [1.88, 11.35, 16.13], [2.5, 15.14, 16.13], [2.19, 13.25, 16.93], [5.2, 8.17, 16.99], [3.67, 10.75, 16.99], [6.54, 10.75, 17.8], [2.33, 8.17, 17.8], [5.06, 13.25, 17.86], [5.37, 15.14, 18.67], [4.75, 11.35, 18.67], [4.44, 9.46, 19.47], [2.96, 11.95, 19.54], [7.17, 14.54, 19.54], [4.29, 14.54, 20.34], [5.83, 11.95, 20.34], [1.56, 9.46, 20.4], [1.88, 11.35, 21.21], [2.5, 15.14, 21.21], [7.93, 13.24, 22.05], [5.25, 8.22, 22.19], [3.64, 10.7, 22.14], [6.64, 10.8, 22.99], [2.27, 8.12, 22.97], [5.06, 13.23, 23.08], [2.84, 0.03, 23.72], [4.79, 11.29, 23.71], [4.43, 9.45, 24.64], [3.06, 11.97, 24.69], [7.06, 14.48, 24.7], [4.42, 14.64, 25.58], [5.72, 11.81, 25.57], [1.58, 9.41, 25.4], [7.59, 11.3, 26.17], [6.97, 7.52, 26.24], [2.21, 13.2, 26.98], [2.42, 10.45, 27.87], [5.93, 8.35, 27.68], [2.26, 1.17, 50.86], [5.26, 0.89, 51.01], [5.18, 1.07, 48.19], [2.39, 0.88, 48.05], [2.32, 1.08, 45.13], [5.26, 0.89, 45.01], [5.2, 1.08, 42.14], [2.39, 0.89, 42.02], [2.32, 1.08, 39.15], [5.26, 0.89, 39.03], [5.2, 1.08, 36.16], [2.39, 0.89, 36.04], [2.32, 1.06, 32.93], [5.27, 0.85, 33.08], [5.19, 1.08, 30.17], [2.37, 0.79, 30.07], [5.06, 4.2, 50.86], [2.32, 3.92, 51.01], [2.23, 4.1, 48.19], [5.19, 3.91, 48.05], [5.12, 4.11, 45.13], [2.31, 3.92, 45.01], [2.25, 4.11, 42.14], [5.19, 3.92, 42.02], [5.12, 4.11, 39.15], [2.31, 3.92, 39.03], [2.25, 4.11, 36.16], [5.19, 3.92, 36.04], [5.12, 4.06, 32.92], [2.32, 3.87, 33.03], [2.23, 4.13, 30.23], [5.17, 3.82, 29.98], [4.91, 10.25, 50.86], [2.17, 9.97, 51.01], [2.09, 10.16, 48.19], [5.04, 9.96, 48.05], [4.97, 10.17, 45.13], [2.16, 9.98, 45.01], [2.1, 10.17, 42.14], [5.04, 9.98, 42.02], [4.97, 10.17, 39.15], [2.16, 9.98, 39.03], [2.1, 10.17, 36.16], [5.04, 9.98, 36.04], [4.99, 10.13, 32.93], [2.18, 9.93, 33.09], [2.12, 10.23, 30.21], [5.06, 9.95, 30.11], [2.11, 7.22, 50.86], [5.12, 6.94, 51.01], [5.03, 7.13, 48.19], [2.24, 6.94, 48.05], [2.17, 7.14, 45.13], [5.11, 6.95, 45.01], [5.05, 7.14, 42.14], [2.24, 6.95, 42.02], [2.17, 7.14, 39.15], [5.11, 6.95, 39.03], [5.05, 7.14, 36.16], [2.24, 6.95, 36.04], [2.2, 7.14, 32.96], [5.14, 6.89, 33.03], [5.12, 7.23, 30.23], [2.3, 6.89, 30.04], [7.71, 13.28, 50.86], [4.97, 13.0, 51.01], [4.88, 13.18, 48.19], [7.84, 12.99, 48.05], [7.77, 13.2, 45.13], [4.96, 13.0, 45.01], [4.9, 13.2, 42.14], [7.84, 13.0, 42.02], [7.77, 13.2, 39.15], [4.96, 13.0, 39.03], [4.9, 13.2, 36.16], [7.84, 13.0, 36.04], [7.78, 13.19, 32.98], [4.98, 12.95, 33.1], [4.88, 13.22, 30.35], [7.85, 12.97, 30.16]], "relaxed_positions_A": [[3.53, 0.51, 6.59], [2.77, 3.13, 6.7], [3.81, 5.66, 7.75], [4.29, 7.57, 8.38], [3.33, 3.78, 8.43], [3.22, 1.87, 9.29], [1.59, 4.41, 9.35], [6.03, 6.96, 9.32], [3.03, 7.1, 9.97], [4.58, 4.27, 10.01], [0.32, 1.9, 10.21], [6.33, 3.79, 11.04], [1.29, 7.58, 11.01], [6.68, 5.69, 11.8], [3.98, 0.56, 11.91], [2.4, 3.23, 11.9], [5.27, 3.18, 12.69], [1.12, 0.6, 12.66], [3.81, 5.68, 12.78], [4.12, 7.57, 13.58], [3.5, 3.78, 13.58], [3.19, 1.89, 14.39], [1.71, 4.38, 14.45], [5.92, 6.97, 14.45], [3.04, 6.97, 15.26], [4.58, 4.38, 15.26], [0.31, 1.89, 15.32], [0.63, 3.78, 16.13], [1.25, 7.57, 16.13], [0.94, 5.68, 16.93], [3.95, 0.6, 16.99], [2.42, 3.18, 16.99], [5.29, 3.18, 17.8], [1.08, 0.6, 17.8], [3.81, 5.68, 17.86], [4.12, 7.57, 18.67], [3.5, 3.78, 18.67], [3.19, 1.89, 19.47], [1.71, 4.38, 19.54], [5.92, 6.97, 19.54], [3.04, 6.97, 20.34], [4.58, 4.38, 20.34], [0.31, 1.89, 20.4], [0.63, 3.78, 21.21], [1.25, 7.57, 21.21], [6.66, 5.68, 22.01], [3.95, 0.6, 22.04], [2.39, 3.21, 22.11], [5.17, 3.24, 22.82], [1.04, 0.51, 22.92], [3.75, 5.68, 23.11], [4.15, 7.56, 23.86], [3.43, 3.75, 23.84], [2.91, 1.85, 24.5], [1.58, 4.11, 24.72], [5.9, 7.12, 24.91], [3.04, 7.21, 25.55], [4.41, 4.5, 25.51], [5.36, 2.08, 25.19], [0.39, 3.67, 26.39], [2.63, 15.43, 26.11], [7.08, 5.47, 26.91], [1.38, 1.83, 26.92], [4.67, 0.86, 27.67], [4.78, 8.08, 6.59], [4.02, 10.7, 6.7], [5.06, 13.23, 7.75], [5.54, 15.14, 8.38], [4.58, 11.35, 8.43], [4.47, 9.44, 9.29], [2.84, 11.98, 9.35], [7.28, 14.53, 9.32], [4.29, 14.67, 9.97], [5.83, 11.83, 10.01], [1.57, 9.47, 10.21], [7.58, 11.36, 11.04], [0.04, 0.01, 11.01], [7.93, 13.26, 11.8], [5.23, 8.13, 11.91], [3.65, 10.8, 11.9], [6.52, 10.75, 12.69], [2.37, 8.17, 12.66], [5.06, 13.25, 12.78], [5.37, 15.14, 13.58], [4.75, 11.35, 13.58], [4.44, 9.46, 14.39], [2.96, 11.95, 14.45], [7.17, 14.54, 14.45], [4.29, 14.54, 15.26], [5.83, 11.95, 15.26], [1.56, 9.46, 15.32], [1.88, 11.35, 16.13], [2.5, 15.14, 16.13], [2.19, 13.25, 16.93], [5.2, 8.17, 16.99], [3.67, 10.75, 16.99], [6.54, 10.75, 17.8], [2.33, 8.17, 17.8], [5.06, 13.25, 17.86], [5.37, 15.14, 18.67], [4.75, 11.35, 18.67], [4.44, 9.46, 19.47], [2.96, 11.95, 19.54], [7.17, 14.54, 19.54], [4.29, 14.54, 20.34], [5.83, 11.95, 20.34], [1.56, 9.46, 20.4], [1.88, 11.35, 21.21], [2.5, 15.14, 21.21], [7.92, 13.24, 22.01], [5.28, 8.17, 22.22], [3.69, 10.76, 22.03], [6.6, 10.77, 22.94], [2.41, 8.15, 22.85], [5.1, 13.21, 22.93], [2.89, -0.03, 23.69], [4.76, 11.32, 23.7], [4.35, 9.52, 24.59], [2.97, 11.94, 24.56], [7.16, 14.58, 24.63], [4.35, 14.55, 25.41], [5.7, 11.97, 25.48], [1.34, 9.55, 25.85], [7.57, 11.54, 26.19], [7.05, 7.57, 26.63], [2.27, 13.46, 26.86], [2.62, 10.8, 27.86], [5.18, 7.88, 27.58], [2.33, 1.57, 50.48], [5.32, 1.32, 50.71], [5.22, 1.55, 47.83], [2.43, 1.33, 47.73], [2.32, 1.6, 44.58], [5.29, 1.37, 44.74], [5.2, 1.6, 41.67], [2.41, 1.37, 41.75], [2.33, 1.61, 38.58], [5.28, 1.38, 38.76], [5.21, 1.59, 35.6], [2.4, 1.35, 35.77], [2.32, 1.64, 32.56], [5.27, 1.35, 32.77], [5.04, 1.35, 29.65], [2.33, 1.24, 29.85], [5.11, 4.61, 50.47], [2.36, 4.33, 50.71], [2.27, 4.6, 47.92], [5.23, 4.36, 47.69], [5.1, 4.67, 44.69], [2.33, 4.39, 44.7], [2.25, 4.66, 41.87], [5.21, 4.4, 41.69], [5.14, 4.69, 38.81], [2.34, 4.41, 38.65], [2.28, 4.65, 35.85], [5.21, 4.4, 35.62], [5.19, 4.7, 32.84], [2.33, 4.45, 32.41], [2.22, 4.62, 29.61], [5.19, 4.09, 29.09], [4.98, 10.7, 50.55], [2.21, 10.39, 50.77], [2.12, 10.66, 47.92], [5.08, 10.42, 47.79], [4.97, 10.73, 44.69], [2.19, 10.46, 44.82], [2.1, 10.72, 41.85], [5.06, 10.46, 41.83], [4.99, 10.72, 38.73], [2.19, 10.47, 38.87], [2.12, 10.73, 35.89], [5.07, 10.47, 35.86], [5.09, 10.64, 32.67], [2.24, 10.44, 32.98], [2.26, 10.63, 30.07], [5.19, 10.43, 29.82], [2.18, 7.67, 50.54], [5.16, 7.35, 50.73], [5.07, 7.64, 47.92], [2.28, 7.39, 47.77], [2.16, 7.72, 44.74], [5.13, 7.42, 44.77], [5.05, 7.7, 41.85], [2.26, 7.43, 41.81], [2.17, 7.72, 38.87], [5.14, 7.44, 38.79], [5.08, 7.71, 35.79], [2.27, 7.43, 35.82], [2.18, 7.67, 32.99], [5.15, 7.44, 32.82], [5.12, 7.68, 29.59], [2.25, 7.45, 29.38], [7.78, 13.72, 50.54], [5.02, 13.43, 50.77], [4.92, 13.68, 47.92], [7.88, 13.45, 47.78], [7.76, 13.76, 44.68], [4.99, 13.49, 44.81], [4.89, 13.74, 41.86], [7.86, 13.49, 41.81], [7.77, 13.76, 38.75], [4.99, 13.49, 38.84], [4.89, 13.73, 35.93], [7.86, 13.49, 35.88], [7.8, 13.72, 32.78], [5.02, 13.44, 32.87], [4.87, 13.64, 30.1], [7.9, 13.39, 30.01]], "largest_force_eV_per_A": 0.024}, "notes_on_the_results": {"warnings": ["InF₃'s bare levels, and so the dipole, are those of its partly filled plane, and may be far from a real surface's. So may the line-up, where the crystals hardly bond.", "Spin–orbit coupling may close or invert GeTe's gap, so its edges may be out by a few tenths of an eV.", "The joined cell has rearranged, moving an atom of F in InF₃ by 2.9 Å, and another search could end elsewhere.", "Alone, the slab of InF₃ has rearranged, moving an atom of F by 2.0 Å, much as in the joined cell. Its bare levels are that slab's, and the work is measured against it.", "The calculated cell of InF₃ differs in shape from its measured one by over 5%, so the fit and the strains may not be the real crystal's.", "In the joined cell, through much of the slab of GeTe, some distances between neighbours have changed by about 0.3 Å beyond any strain, so it may no longer have the structure that is named.", "The film is thin, and has vacuum above it, so one under an electrode could keep more polarisation. Where the cell is wide enough, it may have lost its field by splitting into columns that are polarised in opposite directions, in a pattern that depends on the cell and can differ between the joined cell and the film alone. The comparison with measurements had nearly rigid films, and doesn't test a freed one.", "The comparison with measurements had no search of the whole zone, and took every spin–orbit shift from r²SCAN, so it doesn't test how the edges of GeTe are found here."], "why_null": "Values of valence_offset_eV, conduction_offset_eV, work_of_separation_J_per_m2, interface_dipole_eV and alignment that aren't known to be sound are left out."}, "run_times": ["structure search with the learned potential PET-MAD and D3 (208 atoms): 531 s on 16 vCPUs (AMD EPYC).", "r²SCAN+rVV10 potentials and edges of a bulk crystal in our DFT code, 2 runs (2 to 8 atoms): 3 to 10 s each on 16 vCPUs (AMD EPYC).", "HSE06 band edges of a bulk crystal in our DFT code, 2 runs (2 to 8 atoms): 5 to 8 s each on 16 vCPUs (AMD EPYC, Intel Xeon).", "r²SCAN+rVV10 relaxation of a slab in our DFT code, 3 runs (80 to 208 atoms): 326 to 1,542 s each on 16 vCPUs (AMD EPYC, Intel Xeon).", "r²SCAN+rVV10 single point of a slab in our DFT code, 3 runs (80 to 208 atoms): 83 to 350 s each on 16 vCPUs (AMD EPYC, Intel Xeon).", "r²SCAN+rVV10 single point of a slab in our DFT code, 3 runs (208 atoms): 211 to 260 s each on 32 vCPUs (AMD EPYC).", "r²SCAN+rVV10 single point of a slab in our DFT code, 4 runs (80 to 128 atoms): 67 to 116 s each on 16 vCPUs (AMD EPYC, Intel Xeon).", "potentials and band edges of a bulk crystal in our DFT code, in r²SCAN+rVV10, 2 runs (2 to 8 atoms): 5 to 15 s each on 16 vCPUs (AMD EPYC, Intel Xeon).", "r²SCAN+rVV10 relaxation of a slab in our DFT code, by its own optimiser, 4 runs (80 to 208 atoms): 65 to 912 s each on 32 vCPUs (AMD EPYC).", "HSE06 band edges of InF₃, at listed points and over the zone, in our DFT code (8 atoms): 15 s on 16 vCPUs (Intel Xeon).", "HSE06 band edges of GeTe, at listed points and over the zone, in our DFT code (2 atoms): 10 s on 16 vCPUs (AMD EPYC).", "HSE06 band edges of GeTe over the zone, without and with spin–orbit coupling, each started from r²SCAN, in our DFT code (2 atoms): 27 s on 16 vCPUs (Intel Xeon)."]}